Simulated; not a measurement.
{"formula": "ZrFe4Ag", "space_group": "F-43m", "property": "Bader charges", "method": {"name": "r²SCAN, with Bader's analysis of the density", "program": "our DFT code", "known_error": "In our tests on over 100 crystals, our DFT code's and VASP's mean charges of an element differed by 0.01 e in the median, and by about 0.3 e at most, in perchlorates, where our DFT code's match a calculation with all the electrons."}, "notes": ["A Bader charge is not an oxidation state: in a salt it's usually smaller, and in an alloy it also counts how the atoms share the space.", "Our own script averages the atoms' charges, and gives any maximum of the density on a bond between two like atoms of a non-metal or metalloid to those atoms.", "Electrons between the atoms, as in an electride, count as an atom's unless the density has a maximum there.", "The remaining notes are on the crystal's structure and ground state.", "r²SCAN puts the magnetic metals Cr, Fe and Co too low in energy beside many of their compounds, so one that has been made can seem unstable, most of all where that element is among its competing phases.", "r²SCAN can give a metal moments that are too large, or that the real one lacks, and can choose the wrong order."], "structure": {"cell": {"a": 7.001}, "sites": [["Zr", "4a", 0, 0, 0], ["Fe", "16e", 0.6262, 0.6262, 0.6262], ["Ag", "4c", 0.25, 0.25, 0.25]], "relaxed_in": "r²SCAN", "starting_structure": "a calculated one from the Alexandria database"}, "values": {"mean_charges_e": {"Zr": 1.52, "Fe": -0.25, "Ag": -0.52}, "mean_basin_volumes_Å3": {"Zr": 13.8, "Fe": 13.5, "Ag": 18.1}}, "ground_state": {"method": "r²SCAN", "program": "our DFT code", "energy_above_hull_meV_per_atom": 108, "magnetic_order": "ferrimagnetic"}, "run_times": {"this_property": ["Our DFT code, r²SCAN single point with Bader charges (6 atoms, 1,024 k-points, spin-polarised): 50 s on 4 vCPUs (AMD EPYC)."]}}